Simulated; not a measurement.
{"defect": "interstitial O", "place": "1.6 Å from the electrode's outer plane at interface 2", "stack": "monoclinic HfO₂(010) between W(110) electrodes", "series": ["Interstitial O, in a stack of monoclinic HfO₂(010) between W(110) electrodes, by its depth", "Interstitial O at the interface, for monoclinic HfO₂ between electrodes, by the electrode", "Interstitials at interface 2, in a stack of monoclinic HfO₂(010) between W(110) electrodes, by the element"], "model": "The clean cell has 243 atoms and an area of 107 Å², with sides of 10.6 and 10.2 Å. It repeats the electrode and the oxide with no vacuum, so it's a shorted capacitor with two interfaces, whose outer planes of metal are 21.1 Å apart. The electrode is 5 atomic planes of bcc W(110). It's strained by +1.9% and −1.6% in the plane, to fit the oxide, which has r²SCAN's lattice. The oxide has its exact formula, with no further oxygen for the electrode. From interface 1 to 2, its planes of 8 cations have 8, 16, 16, 16, 16, 16, 16 and 8 O atoms before, between and after them. The learned potential PET-MAD annealed its faces from 2200 K, with springs that kept the electrode whole and the layers from mixing. r²SCAN took the lowest of 3 such stacks, tried 14 local disturbances on it (none of the last round lowered it by over 0.06 eV), and relaxed its atoms and period. It is one model, and a real interface has many structures.", "method": "Plane-wave PAW DFT, with waves that fade out about a cutoff of 510 eV and end at 561, a shifted 2×2×1 k-mesh and 0.2 eV of Gaussian smearing, extrapolated to none. The meta-GGA r²SCAN relaxed all the atoms. The screened hybrid HSE06, the meta-GGA LAK and the GGA PBEsol are single points on its structures. Each functional's last run had a search for lower electronic states, and a free spin unless a note says otherwise. A hybrid gives the oxide the widest gap of these, and is the least suited to the metal. The learned potential PET-MAD tried it in 14 voids of this region, and relaxed 30 more starts around the best. r²SCAN relaxed 4 of the resulting forms. Before r²SCAN's lowest form was chosen, another learned potential relaxed 64 distortions of the best so far, and r²SCAN relaxed 3 of the new forms that it gave. The lattice is the clean stack's. Every formation energy includes r²SCAN's step to a 4×4×1 mesh, which is −0.05 eV. The oxide's band edges are its bulk's in the same functional, lined up by the potential at its inner atoms. The cell is neutral, so any charge on the defect comes from the electrodes, whose Fermi level sets it. Every value is for this cell's 9.4 × 10¹³ defects per cm², with no correction to a lone defect. Inside the oxide that density favours smaller charges, lowers a positive defect's levels and raises a negative one's. No value has vibrations or temperature.", "known_errors": "Against 10 measured barriers for electrons, in stacks with stoichiometric interfaces, HSE06 was 1.34 eV off on average (42% of their size), mostly too low. That failed our check, as it did no better between like cases than predicting no change. Against 8 measured barriers for electrons, in stacks with oxidised interfaces, HSE06 was 0.80 eV off on average (25% of their size), mostly too low. That failed our check, as it did no better between like cases than predicting no change. A defect's shift of the barrier had the measured sign in 9 of 9 cases in HSE06, as a median over sites, though 7 of those medians were under 0.1 eV. No formation energy or size of a shift was checked. Where this model's barriers differ from a real gate's, a defect inside the oxide can take another charge there, and its energy differs by about its charge times that. In r²SCAN, doubling the cell's area (at one k-point) lowered the formation energies of charged defects inside the oxide by 0.07 to 0.21 eV in HfO₂ (four cases, averaging 3.5% of their mean size) and by 0.4 to 0.5 eV in SiO₂ (three, 23%). It moved two in amorphous Al₂O₃ by −0.1 and +0.7 eV, the second of which had rebuilt the small cell's glass, and two at an interface by up to 0.06 eV. A harder search, from other random starts, agreed within 0.02 eV in 22 of 23 sampled cases, and lowered one O vacancy in a glass by 1.4 eV (23%). Both used only PET-MAD. Further starts from another learned potential lowered 5 of 50 cases by over 0.1 eV, by a median of 0.4 eV (19%) and up to 4.8, and the method says whether this case had those. No search annealed, so a lower form can still be missed, above all in a glass.", "conventions": "A formation energy exchanges atoms with O₂ molecules. Edges and peaks count from the Fermi level, and the near atoms' places from the defect, with z rising through the oxide from interface 1 to 2. The barrier runs from the Fermi level to the oxide's conduction edge. The bands' shift fades towards a far electrode because the two are shorted. The barrier's shift follows that of the bands back to the nearer interface, and a positive one raises the electrode's effective work function. A peak is one in the density of Kohn–Sham states on the oxide's atoms near the defect, between −5 and +2.8 eV, and isn't a charge transition level. An orbital of both spins that lay wholly on those atoms would count as two states.", "formation_energy_eV": {"HSE06": -4.09, "LAK": -4.29, "r²SCAN": -4.42, "PBEsol": -4.29}, "electron_barrier_of_the_clean_interface_eV": {"HSE06": 1.84, "LAK": 1.6, "r²SCAN": 1.45, "PBEsol": 1.17}, "shift_of_that_barrier_eV": {"HSE06": 0.07, "LAK": 0.05, "r²SCAN": 0.06, "PBEsol": 0.05}, "agreement_of_the_functionals": {"formation_energy": "the same sign in all, with a spread of 0.33 eV, or 8% of its mean size", "shift_of_the_barrier": "the same sign in all, with a spread of 0.02 eV"}, "relaxed_structure": {"r²SCAN": {"bonds_angstrom": {"O244": {"Hf231": 2.11, "W15": 2.14, "Hf232": 2.18, "W14": 2.22}}, "largest_move_of_a_host_atom_angstrom": {"within 5 Å": 0.21, "beyond": 0.09}, "near_atoms_angstrom": {"O244": [0.0, 0.0, 0.0], "Hf231": [-0.8, -1.36, -1.4], "W15": [0.17, 1.23, 1.74], "Hf232": [1.18, 1.56, -0.95], "W14": [0.03, -1.42, 1.7], "O220": [0.73, -0.04, -2.42], "O239": [-2.59, -0.58, -0.06], "O240": [2.69, 0.28, -0.16], "O241": [-0.92, -2.56, 0.31], "W3": [-2.51, 0.52, 1.71], "O217": [-1.96, -0.03, -2.53], "W10": [2.63, -0.8, 1.65], "O224": [-0.22, 2.41, -2.48], "O215": [0.21, -2.45, -2.82], "Hf233": [-3.49, 0.96, -1.09], "W11": [2.94, 1.88, 1.62], "W2": [-2.77, -2.21, 1.51]}}}, "other_minima_without_the_electronic_search": {"r²SCAN": [{"eV_higher": 0.04, "bonded_to": "three W and one Hf"}, {"eV_higher": 0.41, "bonded_to": "three Hf and two W"}, {"eV_higher": 0.94, "bonded_to": "two Hf and two W"}, {"eV_higher": 1.23, "bonded_to": "two Hf and two W"}]}, "electrons": {"HSE06": {"oxide_edges_nearest_the_defect_in_the_clean_stack_eV": {"valence": -3.84, "conduction": 1.84}, "those_edges_as_the_layer_of_defects_shifts_them_eV": {"valence": -3.81, "conduction": 1.87}, "peaks_that_it_adds_in_that_gap": "none found", "bader_electrons_gained_by_the_electrode": -0.96, "bader_charges": {"O244": -1.34, "Hf231": 2.75, "W15": 0.06, "Hf232": 2.48, "W14": 0.48}, "their_changes_from_the_clean_stack": {"Hf231": 0.12, "W15": 0.43, "Hf232": 0.13, "W14": 0.4}, "spin_on_the_near_atoms_muB": 0.0, "shift_of_the_oxide's_bands_eV_by_distance_from_that_interface": {"4 Å": 0.04, "8 Å": 0.05, "11 Å": 0.04, "14 Å": 0.04, "17 Å": 0.02}}, "LAK": {"oxide_edges_nearest_the_defect_in_the_clean_stack_eV": {"valence": -3.21, "conduction": 1.6}, "those_edges_as_the_layer_of_defects_shifts_them_eV": {"valence": -3.19, "conduction": 1.62}, "peaks_that_it_adds_in_that_gap": "none found", "bader_electrons_gained_by_the_electrode": -0.99, "bader_charges": {"O244": -1.35, "Hf231": 2.76, "W15": 0.05, "Hf232": 2.49, "W14": 0.47}, "their_changes_from_the_clean_stack": {"Hf231": 0.12, "W15": 0.43, "Hf232": 0.12, "W14": 0.4}, "spin_on_the_near_atoms_muB": 0.09, "shift_of_the_oxide's_bands_eV_by_distance_from_that_interface": {"4 Å": 0.02, "8 Å": 0.04, "11 Å": 0.03, "14 Å": 0.03, "17 Å": 0.02}}, "r²SCAN": {"oxide_edges_nearest_the_defect_in_the_clean_stack_eV": {"valence": -3.14, "conduction": 1.45}, "those_edges_as_the_layer_of_defects_shifts_them_eV": {"valence": -3.12, "conduction": 1.47}, "peaks_that_it_adds_in_that_gap": "none found", "bader_electrons_gained_by_the_electrode": -0.93, "bader_charges": {"O244": -1.32, "Hf231": 2.71, "W15": 0.06, "Hf232": 2.43, "W14": 0.47}, "their_changes_from_the_clean_stack": {"Hf231": 0.12, "W15": 0.42, "Hf232": 0.13, "W14": 0.39}, "spin_on_the_near_atoms_muB": 0.0, "shift_of_the_oxide's_bands_eV_by_distance_from_that_interface": {"4 Å": 0.03, "8 Å": 0.04, "11 Å": 0.03, "14 Å": 0.03, "17 Å": 0.02}}, "PBEsol": {"oxide_edges_nearest_the_defect_in_the_clean_stack_eV": {"valence": -2.8, "conduction": 1.17}, "those_edges_as_the_layer_of_defects_shifts_them_eV": {"valence": -2.79, "conduction": 1.19}, "peaks_that_it_adds_in_that_gap": "none found", "bader_electrons_gained_by_the_electrode": -0.86, "bader_charges": {"O244": -1.26, "Hf231": 2.59, "W15": 0.07, "Hf232": 2.31, "W14": 0.47}, "their_changes_from_the_clean_stack": {"Hf231": 0.13, "W15": 0.4, "Hf232": 0.13, "W14": 0.37}, "spin_on_the_near_atoms_muB": 0.0, "shift_of_the_oxide's_bands_eV_by_distance_from_that_interface": {"4 Å": 0.02, "8 Å": 0.04, "11 Å": 0.03, "14 Å": 0.03, "17 Å": 0.02}}}, "run_times": ["survey of an interstitial's places with the learned potential PET-MAD (244 atoms): 217 s on 16 vCPUs (AMD EPYC).", "search of the defect's forms with the learned potential PET-MAD (244 atoms): 265 s on 16 vCPUs (AMD EPYC).", "relaxation with r²SCAN, 8 runs (243 to 244 atoms): 144 to 1,061 s each on 16 vCPUs (AMD EPYC, Intel Xeon).", "single point with r²SCAN, 4 runs (243 to 244 atoms): 370 to 1,845 s each on 32 vCPUs (AMD EPYC).", "relaxations with a learned potential, and not DFT (244 atoms): 12 s on one shared H100.", "single point with HSE06, 2 runs (243 to 244 atoms): 525 to 551 s each on one H200.", "single point with LAK, 2 runs (243 to 244 atoms): 4,225 to 4,608 s each on 32 vCPUs (AMD EPYC).", "single point with PBEsol, 2 runs (243 to 244 atoms): 478 to 949 s each on 32 vCPUs (AMD EPYC)."]}